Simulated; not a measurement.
{"formula": "C6H16N2S4W", "space_group": "P-1", "property": "electric field gradients and quadrupole couplings", "method": {"name": "r²SCAN+rVV10", "program": "dft", "known_error": "In our tests on 74 crystals, 83 quadrupole couplings of various elements lay typically 10% from the measured ones, and within 25% four times in five, though small ones can be far off."}, "notes": ["The gradients are for atoms at rest. Vzz is the tensor's principal value of largest size. A coupling is the size of eQVzz/h, for the isotope's tabulated quadrupole moment Q (Stone, IAEA, INDC(NDS)-0833, 2021). A site's number counts its element's sites in the structure's order.", "Spin–orbit coupling is left out, which can move the gradients at and beside W. In our tests it moved some heavy elements' by next to nothing, and Bi's in Bi₂Se₃ by over half.", "We haven't compared a gradient at W with measurement, so the known error doesn't cover it.", "Our tests had no ²H, and no ¹⁴N in a molecule. Where water or a CH₃, NH₃ or NH₄ group turns, a measured coupling is an average, and can be far smaller.", "The remaining notes are on the crystal's structure and ground state.", "In a crystal of molecules, the gap in r²SCAN+rVV10 was typically 35 to 45% narrower than by G₀W₀ in our tests."], "caution": "Some of these results are doubtful; see the notes after them.", "structure": {"cell": {"a": 6.966, "b": 9.64, "c": 10.409, "alpha": 109, "beta": 91.93, "gamma": 106.44}, "sites": [["N", "2i", 0.1682, 0.2582, 0.003], ["N", "2i", 0.3055, 0.6813, 0.4477], ["H", "2i", 0.0903, 0.2799, 0.0864], ["H", "2i", 0.1041, 0.1036, 0.2053], ["H", "2i", 0.1273, 0.3087, 0.9375], ["H", "2i", 0.1493, 0.927, 0.1781], ["H", "2i", 0.1711, 0.6757, 0.3975], ["H", "2i", 0.2167, 0.0881, 0.839], ["H", "2i", 0.2248, 0.9047, 0.9449], ["H", "2i", 0.2299, 0.945, 0.5683], ["H", "2i", 0.3196, 0.3136, 0.039], ["H", "2i", 0.2721, 0.6512, 0.5325], ["H", "2i", 0.3234, 0.878, 0.3194], ["H", "2i", 0.3733, 0.0857, 0.0595], ["H", "2i", 0.3607, 0.598, 0.3848], ["H", "2i", 0.3775, 0.9152, 0.6921], ["H", "2i", 0.4024, 0.1699, 0.4754], ["H", "2i", 0.4723, 0.1954, 0.717], ["W", "2i", 0.2481, 0.542, 0.7779], ["C", "2i", 0.0912, 0.9923, 0.1267], ["C", "2i", 0.1328, 0.0893, 0.9258], ["C", "2i", 0.2177, 0.0159, 0.014], ["C", "2i", 0.3839, 0.9505, 0.6021], ["C", "2i", 0.4541, 0.839, 0.4878], ["C", "2i", 0.4739, 0.8858, 0.3617], ["S", "2i", 0.0409, 0.6449, 0.7079], ["S", "2i", 0.1132, 0.2888, 0.6966], ["S", "2i", 0.3058, 0.6291, 1.0022], ["S", "2i", 0.4686, 0.3883, 0.3035]], "relaxed_in": "r²SCAN+rVV10", "starting_structure": "a measured one from the Crystallography Open Database"}, "values": {"sites": {"N1": {"Vzz_1e21_V_per_m2": 1.29, "asymmetry": 0.24, "Vzz_axis": "towards a neighbouring C", "isotope": "14N", "quadrupole_coupling_size_MHz": 0.64, "highest_NQR_line_MHz": 0.518}, "N2": {"Vzz_1e21_V_per_m2": 1.55, "asymmetry": 0.07, "Vzz_axis": "towards a neighbouring C", "isotope": "14N", "quadrupole_coupling_size_MHz": 0.765, "highest_NQR_line_MHz": 0.588}, "H1": {"Vzz_1e21_V_per_m2": 2.79, "asymmetry": 0.03, "isotope": "2H", "quadrupole_coupling_size_MHz": 0.193, "highest_NQR_line_MHz": 0.146}, "H2": {"Vzz_1e21_V_per_m2": 2.66, "asymmetry": 0.02, "isotope": "2H", "quadrupole_coupling_size_MHz": 0.184, "highest_NQR_line_MHz": 0.139}, "H3": {"Vzz_1e21_V_per_m2": 2.9, "asymmetry": 0.01, "isotope": "2H", "quadrupole_coupling_size_MHz": 0.201, "highest_NQR_line_MHz": 0.151}, "H4": {"Vzz_1e21_V_per_m2": 2.74, "asymmetry": 0.03, "isotope": "2H", "quadrupole_coupling_size_MHz": 0.189, "highest_NQR_line_MHz": 0.143}, "H5": {"Vzz_1e21_V_per_m2": 2.75, "asymmetry": 0.02, "isotope": "2H", "quadrupole_coupling_size_MHz": 0.19, "highest_NQR_line_MHz": 0.143}, "H6": {"Vzz_1e21_V_per_m2": 2.67, "asymmetry": 0.07, "isotope": "2H", "quadrupole_coupling_size_MHz": 0.185, "highest_NQR_line_MHz": 0.142}, "H7": {"Vzz_1e21_V_per_m2": 2.64, "asymmetry": 0.03, "isotope": "2H", "quadrupole_coupling_size_MHz": 0.182, "highest_NQR_line_MHz": 0.138}, "H8": {"Vzz_1e21_V_per_m2": 2.63, "asymmetry": 0.03, "isotope": "2H", "quadrupole_coupling_size_MHz": 0.182, "highest_NQR_line_MHz": 0.138}, "H9": {"Vzz_1e21_V_per_m2": 2.94, "asymmetry": 0.03, "isotope": "2H", "quadrupole_coupling_size_MHz": 0.203, "highest_NQR_line_MHz": 0.154}, "H10": {"Vzz_1e21_V_per_m2": 2.94, "asymmetry": 0.05, "isotope": "2H", "quadrupole_coupling_size_MHz": 0.203, "highest_NQR_line_MHz": 0.155}, "H11": {"Vzz_1e21_V_per_m2": 2.67, "asymmetry": 0.04, "isotope": "2H", "quadrupole_coupling_size_MHz": 0.185, "highest_NQR_line_MHz": 0.14}, "H12": {"Vzz_1e21_V_per_m2": 2.69, "asymmetry": 0.04, "isotope": "2H", "quadrupole_coupling_size_MHz": 0.186, "highest_NQR_line_MHz": 0.141}, "H13": {"Vzz_1e21_V_per_m2": 2.79, "asymmetry": 0.03, "isotope": "2H", "quadrupole_coupling_size_MHz": 0.193, "highest_NQR_line_MHz": 0.146}, "H14": {"Vzz_1e21_V_per_m2": 2.69, "asymmetry": 0.04, "isotope": "2H", "quadrupole_coupling_size_MHz": 0.186, "highest_NQR_line_MHz": 0.141}, "H15": {"Vzz_1e21_V_per_m2": 2.59, "asymmetry": 0.07, "isotope": "2H", "quadrupole_coupling_size_MHz": 0.179, "highest_NQR_line_MHz": 0.137}, "H16": {"Vzz_1e21_V_per_m2": 2.69, "asymmetry": 0.05, "isotope": "2H", "quadrupole_coupling_size_MHz": 0.186, "highest_NQR_line_MHz": 0.142}, "W": {"Vzz_1e21_V_per_m2": 4.35, "asymmetry": 0.51}, "C1": {"Vzz_1e21_V_per_m2": -0.83, "asymmetry": 0.96}, "C2": {"Vzz_1e21_V_per_m2": 4.05, "asymmetry": 0.08}, "C3": {"Vzz_1e21_V_per_m2": -0.87, "asymmetry": 0.96}, "C4": {"Vzz_1e21_V_per_m2": -0.65, "asymmetry": 0.8}, "C5": {"Vzz_1e21_V_per_m2": 3.77, "asymmetry": 0.09}, "C6": {"Vzz_1e21_V_per_m2": -0.8, "asymmetry": 0.74}, "S1": {"Vzz_1e21_V_per_m2": -1.01, "asymmetry": 0.81, "isotope": "33S", "quadrupole_coupling_size_MHz": 1.69, "highest_NQR_line_MHz": 0.934}, "S2": {"Vzz_1e21_V_per_m2": 1.02, "asymmetry": 0.37, "isotope": "33S", "quadrupole_coupling_size_MHz": 1.7, "highest_NQR_line_MHz": 0.871}, "S3": {"Vzz_1e21_V_per_m2": -0.45, "asymmetry": 0.71, "isotope": "33S", "quadrupole_coupling_size_MHz": 0.749, "highest_NQR_line_MHz": 0.405}, "S4": {"Vzz_1e21_V_per_m2": -1.16, "asymmetry": 0.28, "isotope": "33S", "quadrupole_coupling_size_MHz": 1.94, "highest_NQR_line_MHz": 0.983}}}, "ground_state": {"method": "r²SCAN+rVV10", "program": "dft", "energy_above_hull_meV_per_atom": 43, "magnetic_order": "none"}, "notes_on_the_results": {"notes": ["By Löwdin's projections, N1's p orbital along the axis of Vzz holds 1.28 electrons, and the two across it 1.39 each on average; N2's p orbital along the axis of Vzz holds 1.27 electrons, and the two across it 1.40 each on average. These counts move charge from anions to cations, so they compare only between sites with like neighbours, and to about 0.03 electron. In our tests an imbalance of under 0.2 electron followed the gradient poorly.", "Where the asymmetry is near 1, Vzz's sign and axis say little."]}, "run_times": {"this_property": ["r²SCAN+rVV10 single point with electric field gradients (58 atoms, 72 k-points): 24 s on 16 vCPUs (AMD EPYC).", "r²SCAN+rVV10 single point (58 atoms, 72 k-points): 40 s on 16 vCPUs (AMD EPYC).", "Together these used 17 vCPU-minutes."]}}